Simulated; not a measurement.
{"formula": "LaCuSi3", "space_group": "Cmmm", "property": "Bader charges", "method": {"name": "r²SCAN, with Bader's analysis of the density", "program": "our DFT code", "known_error": "In our tests on over 100 crystals, our DFT code's and VASP's mean charges of an element differed by 0.01 e in the median, and by about 0.3 e at most, in perchlorates, where our DFT code's match a calculation with all the electrons."}, "notes": ["Sites are numbered by element in the order of the structure's list, and are given only where an element's atoms differ by 0.05 e or more.", "A Bader charge is not an oxidation state: in a salt it's usually smaller, and in an alloy it also counts how the atoms share the space.", "Our own script averages the atoms' charges, and gives any maximum of the density on a bond between two like atoms of a non-metal or metalloid to those atoms.", "Electrons between the atoms, as in an electride, count as an atom's unless the density has a maximum there."], "values": {"mean_charges_e": {"La": 1.42, "Cu": -0.44, "Si": -0.33}, "charges_of_unlike_sites_e": {"Si1": -0.13, "Si2": -0.09, "Si3": -0.77}, "mean_basin_volumes_Å3": {"La": 20.9, "Cu": 14.3, "Si": 19.1}}, "structure": {"cell": {"a": 4.097, "b": 21.373, "c": 4.225}, "sites": [["La", "4i", 0, 0.1665, 0], ["Cu", "4j", 0, 0.3918, 0.5], ["Si", "4i", 0, 0.4455, 0], ["Si", "4j", 0, 0.0543, 0.5], ["Si", "4j", 0, 0.2797, 0.5]], "relaxed_in": "r²SCAN", "starting_structure": "a calculated one from the Alexandria database"}, "ground_state": {"method": "r²SCAN", "program": "our DFT code", "energy_above_hull_meV_per_atom": 82, "magnetic_order": "none"}, "run_times": {"this_property": ["Our DFT code, r²SCAN single point with Bader charges (10 atoms, 480 k-points): 39 s on 4 vCPUs (AMD EPYC)."]}}